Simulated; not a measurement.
{"formula": "AgGaCl4", "space_group": "I-4", "property": "electric field gradients and quadrupole couplings", "method": {"name": "r²SCAN+rVV10", "program": "dft", "known_error": "In our tests on 74 crystals, 83 quadrupole couplings of various elements lay typically 10% from the measured ones, and within 25% four times in five, though small ones can be far off."}, "notes": ["The gradients are for atoms at rest. Vzz is the tensor's principal value of largest size. A coupling is the size of eQVzz/h, for the isotope's tabulated quadrupole moment Q (Stone, IAEA, INDC(NDS)-0833, 2021).", "The remaining notes are on the crystal's structure and ground state.", "r²SCAN+rVV10 puts Cu's and Ag's filled d levels too high, so such a compound's gap is typically 1 to 2 eV too narrow, and can close."], "structure": {"cell": {"a": 5.564, "c": 10.364}, "sites": [["Ag", "2a", 0, 0, 0], ["Ga", "2c", 0, 0.5, 0.25], ["Cl", "8g", 0.2029, 0.2447, 0.368]], "relaxed_in": "r²SCAN+rVV10", "starting_structure": "a calculated one, made by putting other elements into a structure from the Materials Project or the Crystallography Open Database and relaxing it with the learned potential PET-OMat"}, "values": {"sites": {"Ag": {"Vzz_1e21_V_per_m2": 0.86, "asymmetry": 0.0}, "Ga": {"Vzz_1e21_V_per_m2": 0.72, "asymmetry": 0.0, "isotope": "69Ga", "quadrupole_coupling_size_MHz": 3.0, "highest_NQR_line_MHz": 1.5}, "Cl": {"Vzz_1e21_V_per_m2": 15.7, "asymmetry": 0.59, "Vzz_axis": "towards a neighbouring Ga", "isotope": "35Cl", "quadrupole_coupling_size_MHz": 31.1, "highest_NQR_line_MHz": 16.4}}}, "ground_state": {"method": "r²SCAN+rVV10", "program": "dft", "energy_above_hull_meV_per_atom": 17, "magnetic_order": "none"}, "notes_on_the_results": {"notes": ["By Löwdin's projections, Cl's p orbital along the axis of Vzz holds 1.63 electrons, and the two across it 1.89 each on average. These counts move charge from anions to cations, so they compare only between sites with like neighbours, and to about 0.03 electron. In our tests such counts followed large changes of a gradient, but not always those of about 10%.", "The remaining notes are on the crystal's structure and ground state.", "The crystal lies 17 meV per atom above another structure of this formula, one built by analogy with a form of LiGaCl₄, in space group P2_1/c."]}, "run_times": {"this_property": ["r²SCAN+rVV10 single point with electric field gradients (6 atoms, 245 k-points): 27 s on 4 vCPUs (Intel Xeon).", "r²SCAN+rVV10 single point (6 atoms, 245 k-points): 32 s on 4 vCPUs (Intel Xeon).", "Together these used 3.9 vCPU-minutes."]}}